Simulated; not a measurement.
{"formula": "BeCl2·4H2O", "space_group": "P2_1/c", "property": "band gap", "method": {"name": "HSE06, without phonons or spin–orbit coupling, but for the values that name the coupling", "program": "dft", "known_error": "In our tests on crystals of molecules or rare-gas atoms, HSE06's gap was 2 to 4.6 eV narrower than our G₀W₀'s and 3.8 narrower than one measured band gap, though 0.3 above one edge of absorption."}, "structure": {"cell": {"a": 6.551, "b": 12.863, "c": 7.801, "beta": 103.56}, "sites": [["Be", "4e", 0.1838, 0.0972, 0.2557], ["O", "4e", 0.0376, 0.5945, 0.3898], ["O", "4e", 0.1461, 0.144, 0.4372], ["O", "4e", 0.2855, 0.5175, 0.786], ["O", "4e", 0.339, 0.1716, 0.176], ["H", "4e", 0.004, 0.1675, 0.4433], ["H", "4e", 0.1179, 0.6584, 0.4307], ["H", "4e", 0.1381, 0.5395, 0.3756], ["H", "4e", 0.2195, 0.124, 0.558], ["H", "4e", 0.2595, 0.5752, 0.8611], ["H", "4e", 0.3601, 0.1547, 0.0583], ["H", "4e", 0.4132, 0.5354, 0.7446], ["H", "4e", 0.4725, 0.1933, 0.2546], ["Cl", "4e", 0.2787, 0.7073, 0.0177], ["Cl", "4e", 0.3183, 0.0762, 0.8148]], "relaxed_in": "r²SCAN+rVV10", "starting_structure": "a calculated one from the Materials Project"}, "values": {"band_gap_eV": 6.88, "gap_type": "direct", "valence_top_at": "Γ", "conduction_bottom_at": "Γ", "least_direct_gap_eV": 6.88, "band_gap_with_spin_orbit_eV": 6.87}, "ground_state": {"method": "r²SCAN+rVV10", "program": "dft", "energy_above_hull_meV_per_atom": 0, "band_gap_eV": 5.93, "magnetic_order": "none"}, "notes_on_the_results": {"notes": ["The gap with spin–orbit coupling is HSE06's, less the 0.01 eV that the coupling takes from the gap in r²SCAN on this structure."]}, "run_times": {"this_property": ["HSE06 single point with band energies (60 atoms, 12 k-points, bands at 6 k-points): 23 s on 32 vCPUs (AMD EPYC).", "r²SCAN single point, 2 runs (60 atoms): 9 s (20 k-points) and 9 s (60 k-points) on 16 vCPUs (AMD EPYC).", "r²SCAN single point with band energies, 2 runs (60 atoms, 20 k-points): 11 s (bands at 48 k-points) and 11 s (bands at 5 k-points) on 16 vCPUs.", "r²SCAN+SOC single point with band energies (60 atoms, 20 k-points, with a search for the band edges over many further k-points): 30 s on 16 vCPUs (AMD EPYC).", "Together these used 31 vCPU-minutes.", "Of these, the runs added for a study of the band edges with spin–orbit coupling (methods run: r²SCAN, r²SCAN+SOC) used 19 vCPU-minutes.", "A calculation may also rest on runs that weren't added for it."]}}